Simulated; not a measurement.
{"formula": "MnTi2NbO8", "space_group": "Cmmm", "property": "orbital make-up of the electronic states", "method": {"name": "r²SCAN+U (U = 1.7 eV on Mn and 1.4 eV on Ti), with Löwdin's projections of the states", "program": "our DFT code", "known_error": "In our tests on eleven compounds of Cr to Ni, VASP's U, which acts on other orbitals than our DFT code's, gave the d states 1 to 9 points more of the valence edge, in one made the lowest empty state another band's, and moved the d states' centre up by up to 0.4 eV and the anion's p down by up to 0.6 in the five where those were compared, while another choice of orbitals often changes a share by 10 to 60% of itself."}, "notes": ["Our DFT code projects the states on free atoms' orbitals, made orthogonal by Löwdin's method, and our own script averages over energy, so counts and shares are approximate.", "A shell's centre is the mean energy of the middle 80% of its filled states, over all its element's atoms, and its marks are the means around their 10% and 90% points. Its count includes its share of the bonds, so a formally empty shell has one too.", "What a shell has below the lowest energy that is counted, as in the 2s bands of N, O and F, is left out, so its count can be short.", "Energies are from the valence-band top, and states are counted down to −12 eV. A shell may have gaps between its marks, so its centre is a mean and needn't be a level. Weight in a distant band can pull a mark far out, and the centre too.", "The U lowers the filled states of the shell that it acts on and raises the empty ones, so these figures depend on its size.", "The shares of the highest filled and the lowest empty state are means over any states that are degenerate with them. Those within 0.3 eV can differ, since a flatter band nearby can outweigh that state.", "The rest of the states lies in shells that aren't named, such as most elements' outer s, or in no orbital, as between the atoms. Most metals' empty p shells aren't projected on, so their neighbours' counts and shares take in part of that weight.", "The remaining notes are on the crystal's structure and ground state.", "In our tests on oxides, the gap in r²SCAN with a U missed measured ones by 0.5 eV on average, and was about as often too wide as too narrow.", "r²SCAN+U can choose the wrong magnetic order, or give one to a crystal that really has none."], "caution": "The crystal's structure or ground state is in some doubt; see the notes after the results.", "structure": {"cell": {"a": 6.571, "b": 6.671, "c": 5.94}, "sites": [["Mn", "2a", 0, 0, 0], ["Ti", "4l", 0, 0.5, 0.2397], ["Nb", "2d", 0, 0, 0.5], ["O", "4i", 0, 0.3151, 0], ["O", "4j", 0, 0.3041, 0.5], ["O", "8o", 0.1953, 0, 0.2485]], "relaxed_in": "r²SCAN+U (U = 1.7 eV on Mn and 1.4 eV on Ti)", "starting_structure": "a calculated one from the Alexandria database"}, "values": {"filled_shells": {"Mn 3d": {"electrons_per_atom": 4.9, "centre_eV": -3.83, "lower_mark_eV": -5.9, "upper_mark_eV": -0.9}, "Ti 3d": {"electrons_per_atom": 1.8, "centre_eV": -4.07, "lower_mark_eV": -5.7, "upper_mark_eV": -2.0}, "Nb 4d": {"electrons_per_atom": 2.4, "centre_eV": -4.84, "lower_mark_eV": -6.2, "upper_mark_eV": -2.5}, "O 2p": {"electrons_per_atom": 4.9, "centre_eV": -3.45, "lower_mark_eV": -5.6, "upper_mark_eV": -1.5}}, "shares_within_0.3_eV_of_the_valence_band_top_percent": {"Mn 3d": 42, "O 2p": 40, "Ti 3d": 9, "Nb 4d": 4, "the rest": 5}, "shares_within_0.3_eV_of_the_conduction_band_bottom_percent": {"Mn 3d": 47, "O 2p": 30, "Ti 3d": 16, "Nb 4d": 2, "the rest": 5}, "shares_of_the_highest_filled_state_percent": {"O 2p": 43, "Mn 3d": 40, "Ti 3d": 8, "Nb 4d": 4, "the rest": 5}, "shares_of_the_lowest_empty_state_percent": {"Mn 3d": 41, "O 2p": 25, "Ti 3d": 20, "Nb 4d": 9, "the rest": 5}}, "ground_state": {"method": "r²SCAN+U", "program": "our DFT code", "energy_above_hull_meV_per_atom": 21, "magnetic_order": "antiferromagnetic"}, "notes_on_the_results": {"notes": ["The remaining notes are on the crystal's structure and ground state.", "The electrons with a U may settle in several states, and this is the lowest that a search found in this cell."]}, "run_times": {"this_property": ["Our DFT code, r²SCAN+U single point with density of states (24 atoms, 96 k-points, 768-point k-mesh for the density of states, spin-polarised): 58 s on 16 vCPUs (AMD EPYC)."]}}